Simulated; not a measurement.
{"series": "Loss of allyl from Ga(allyl)Z2 as a radical, in the gas", "what_changes": "the ligand Z, which stays", "about": "These values are gathered from the members' own records, and the series may have further members that aren't given here. A pair of members is compared in the methods that have both. The methods disagree on it if two put it in opposite orders, each by more than any stated margin, and it's otherwise too close to tell if one is within that margin. Signs are counted likewise. A percentage is null where the mean size is within the margin. Agreement between methods doesn't show that they're right.", "quantities": [{"quantity": "the reaction's enthalpy at 298 K, in kJ/mol", "methods_and_checks": ["Single points, in Gaussian bases, on PBE0-D3(BJ) structures, with shared vibrational and spin–orbit terms. CCSD(T) is in a triple-zeta basis, with MP2's correction to quadruple zeta. A member may never have been made. The check that follows covers only the members that are marked as within it. On 36 measured main-group bond enthalpies (nearly all to H, halogens or alkyls, and none of them to Ga or In), ωB97M-V is off by a mean of 10 kJ/mol (3.1%), and passes the marks that were set beforehand."], "members": [{"member": "Ga(allyl)3 (Z = allyl, allyl)", "note": "The DFT code warned of allyl in CCSD(T) (reference not lowest), so that method's value is less sure.", "ωB97M-V": 239.7, "PBE0-D3(BJ)": 224.0, "r²SCAN-D4": 205.8, "ωB97M(2)": 248.3, "CCSD(T)": 246.2}, {"member": "Ga(allyl)Me2 (Z = Me)", "note": "The DFT code warned of allyl in CCSD(T) (reference not lowest), so that method's value is less sure.", "ωB97M-V": 250.3, "PBE0-D3(BJ)": 239.4, "r²SCAN-D4": 225.3, "ωB97M(2)": 257.8, "CCSD(T)": 256.9}, {"member": "Ga(allyl)Cl2 (Z = Cl)", "note": "The DFT code warned of allyl in CCSD(T) (reference not lowest), so that method's value is less sure.", "ωB97M-V": 241.8, "PBE0-D3(BJ)": 231.3, "r²SCAN-D4": 214.6, "ωB97M(2)": 250.9, "CCSD(T)": 251.7}], "agreement": {"margin": 4.0, "all methods": {"on_each_member's_sign": {"agree": 3, "disagree": 0}, "on_each_pair's_order": {"agree": 2, "disagree": 0, "too_close_to_tell": 1}}, "PBE0-D3(BJ) against ωB97M-V": {"on_each_member's_sign": {"agree": 3, "disagree": 0}, "on_each_pair's_order": {"agree": 2, "disagree": 0, "too_close_to_tell": 1}, "mean_difference": -12.4, "mean_absolute_difference_as_percent_of_the_mean_size": 5.1, "mean_absolute_difference_in_changes_between_members_as_percent_of_their_mean_size": 49.1}, "r²SCAN-D4 against ωB97M-V": {"on_each_member's_sign": {"agree": 3, "disagree": 0}, "on_each_pair's_order": {"agree": 2, "disagree": 0, "too_close_to_tell": 1}, "mean_difference": -28.7, "mean_absolute_difference_as_percent_of_the_mean_size": 11.8, "mean_absolute_difference_in_changes_between_members_as_percent_of_their_mean_size": 84.0}, "ωB97M(2) against ωB97M-V": {"on_each_member's_sign": {"agree": 3, "disagree": 0}, "on_each_pair's_order": {"agree": 2, "disagree": 0, "too_close_to_tell": 1}, "mean_difference": 8.4, "mean_absolute_difference_as_percent_of_the_mean_size": 3.4, "mean_absolute_difference_in_changes_between_members_as_percent_of_their_mean_size": 15.1}, "CCSD(T) against ωB97M-V": {"on_each_member's_sign": {"agree": 3, "disagree": 0}, "on_each_pair's_order": {"agree": 2, "disagree": 0, "too_close_to_tell": 1}, "mean_difference": 7.67, "mean_absolute_difference_as_percent_of_the_mean_size": 3.1, "mean_absolute_difference_in_changes_between_members_as_percent_of_their_mean_size": 32.1}}}]}